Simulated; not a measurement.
{"formula": "LaGeSbO6", "space_group": "P312", "property": "band gap", "method": {"name": "HSE06, without phonons or spin–orbit coupling, but for the values that name the coupling", "program": "dft"}, "notes": ["HSE06's band edges were sought on its k-mesh, at points where the ground state's bands lie at or near their edges, and where its own levels pointed to a narrower gap. So a place that symmetry doesn't fix is usually taken from those bands, and is only rough.", "The change that spin–orbit coupling makes to the gap is from HSE06 made self-consistent with it.", "Coordinates of k are in the reciprocal axes of the conventional cell."], "structure": {"cell": {"a": 5.127, "c": 5.246}, "sites": [["La", "1a", 0, 0, 0], ["Ge", "1d", "1/3", "2/3", 0.5], ["Sb", "1f", "2/3", "1/3", 0.5], ["O", "6l", 0.0116, 0.3803, 0.2933]], "relaxed_in": "r²SCAN", "starting_structure": "a calculated one, made by putting other elements into a structure from the Materials Project or the Crystallography Open Database and relaxing it with the learned potential PET-OMat"}, "values": {"band_gap_eV": 5.52, "gap_type": "indirect", "valence_top_at": "near k = (0.25, 0, 0)", "conduction_bottom_at": "Γ", "least_direct_gap_eV": 5.72, "least_direct_gap_at": "Γ", "band_gap_with_spin_orbit_eV": 5.52, "least_direct_gap_with_spin_orbit_eV": 5.69}, "ground_state": {"method": "r²SCAN", "program": "dft", "energy_above_hull_meV_per_atom": 0, "band_gap_eV": 4.45, "band_gap_with_spin_orbit_eV": 4.45, "magnetic_order": "none"}, "notes_on_the_results": {"on_the_method": {"known_error": "In our tests on crystals other than halides to which it gave 4 to 6 eV, HSE06 missed 14 measured band gaps by 0.4 eV on average, nearly always too narrow, and 28 edges of absorption by as much, either way."}}, "run_times": {"this_property": ["HSE06 single point with band energies (9 atoms, 4×4×4 k-mesh, bands at 1 k-point): 10 s on 16 vCPUs (AMD EPYC).", "HSE06 single point (9 atoms, 4×4×4 k-mesh): 39 s on 16 vCPUs (Intel Xeon).", "HSE06+SOC single point (9 atoms, 4×4×4 k-mesh): 33 s on 16 vCPUs (AMD EPYC).", "Together these used 22 vCPU-minutes."]}}